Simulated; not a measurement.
{"formula": "Nb12MnAl3", "space_group": "Pmmm", "property": "electric field gradients and quadrupole couplings", "method": {"name": "r²SCAN", "program": "dft", "known_error": "In our tests on 74 crystals, none a known magnet or with a U, 83 quadrupole couplings lay typically 10% from the measured ones, but small ones can be far off, and in four salts with nearly degenerate d orbitals Fe's Mössbauer splittings were mostly 1.6 to 3 times too large."}, "notes": ["The gradients are for atoms at rest. Vzz is the tensor's principal value of largest size. A coupling is the size of eQVzz/h, for the isotope's tabulated quadrupole moment Q (Stone, IAEA, INDC(NDS)-0833, 2021). A site's number counts its element's sites in the structure's order.", "The gradients are those of the magnetic state, whose order, uneven filling of the orbitals or slight distortion can give a site a gradient or an asymmetry that the structure's symmetry forbids. Where it makes a site's atoms differ, the largest is given. An NQR line leaves out the hyperfine field of that order, which would split it.", "The remaining notes are on the crystal's structure and ground state.", "r²SCAN can give a metal moments that are too large, or that the real one lacks, and can choose the wrong order."], "caution": "Some of these results are doubtful; see the notes after them.", "structure": {"cell": {"a": 5.166, "b": 5.173, "c": 10.369}, "sites": [["Nb", "2i", 0.2531, 0, 0], ["Nb", "2j", 0.2492, 0, 0.5], ["Nb", "2r", 0, 0.5, 0.1208], ["Nb", "2r", 0, 0.5, 0.3719], ["Nb", "4v", 0.5, 0.2542, 0.2482], ["Mn", "1f", 0.5, 0.5, 0], ["Al", "1h", 0.5, 0.5, 0.5], ["Al", "2q", 0, 0, 0.2512]], "relaxed_in": "r²SCAN", "starting_structure": "a calculated one from the Alexandria database"}, "values": {"sites": {"Nb1": {"Vzz_1e21_V_per_m2": 13.0, "asymmetry": 0.4, "isotope": "93Nb", "quadrupole_coupling_size_MHz": 101, "highest_NQR_line_MHz": 16.6}, "Nb2": {"Vzz_1e21_V_per_m2": 15.8, "asymmetry": 0.1, "isotope": "93Nb", "quadrupole_coupling_size_MHz": 123, "highest_NQR_line_MHz": 20.4}, "Nb3": {"Vzz_1e21_V_per_m2": 15.4, "asymmetry": 0.22, "isotope": "93Nb", "quadrupole_coupling_size_MHz": 119, "highest_NQR_line_MHz": 19.7}, "Nb4": {"Vzz_1e21_V_per_m2": 11.3, "asymmetry": 0.14, "isotope": "93Nb", "quadrupole_coupling_size_MHz": 87.2, "highest_NQR_line_MHz": 14.5}, "Nb5": {"Vzz_1e21_V_per_m2": 14.0, "asymmetry": 0.09, "isotope": "93Nb", "quadrupole_coupling_size_MHz": 108, "highest_NQR_line_MHz": 18.0}, "Mn": {"Vzz_1e21_V_per_m2": 0.22, "asymmetry": 0.69, "isotope": "55Mn", "quadrupole_coupling_size_MHz": 1.79, "highest_NQR_line_MHz": 0.498}, "Al1": {"Vzz_1e21_V_per_m2": -0.03}, "Al2": {"Vzz_1e21_V_per_m2": -0.04}}}, "ground_state": {"method": "r²SCAN", "program": "dft", "energy_above_hull_meV_per_atom": 15, "magnetic_order": "ferrimagnetic"}, "notes_on_the_results": {"notes": ["By Löwdin's projections, Al1's p orbital along the axis of Vzz holds 0.82 electrons, and the two across it 0.81 each on average; Al2's p orbital along the axis of Vzz holds 0.83 electrons, and the two across it 0.82 each on average. These counts move charge from anions to cations, so they compare only between sites with like neighbours, and to about 0.03 electron. In our tests an imbalance of under 0.2 electron followed the gradient poorly.", "At Nb1, Nb2, Nb3, Nb4, Nb5 and Mn, a coarser mesh of k-points may change the gradient by up to a quarter, or by 0.04 × 10²¹ V/m² where it is small.", "At Al1 the asymmetry comes out as 0.90, with Vzz along c, and 27Al's coupling and highest NQR line as 0.096 and 0.026 MHz. Only Vzz is given as a value, and it shows only that the gradient is near zero, since in a metal so small a one may be mostly the k-mesh's noise.", "At Al2 the asymmetry comes out as 0.74, with Vzz along a, and 27Al's coupling and highest NQR line as 0.139 and 0.038 MHz. Only Vzz is given as a value, and it shows only that the gradient is near zero, since in a metal so small a one may be mostly the k-mesh's noise.", "Where the asymmetry is near 1, Vzz's sign and axis say little."]}, "run_times": {"this_property": ["r²SCAN single point with electric field gradients, 2 runs (16 atoms, spin-polarised): 43 s (320 k-points) and 79 s (648 k-points) on 16 vCPUs (AMD EPYC).", "r²SCAN single point (16 atoms, 320 k-points, spin-polarised): 51 s on 16 vCPUs (AMD EPYC).", "Together these used 46 vCPU-minutes."]}}